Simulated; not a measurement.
{"formula": "Ba2BiIrO6", "space_group": "P-1", "property": "infrared spectrum", "method": {"name": "PBEsol+U (U = 2.5 eV on Ir), from the harmonic vibrations at Γ and the Born charges", "program": "dft", "known_error": "In our tests of r²SCAN on 200 measured infrared and Raman lines of 41 crystals, half of the frequencies were within 1.6% and nine in ten within 7%, soft ones worst, but no intensity was compared with a measurement; none of those tests was on a magnet or was in PBEsol+U."}, "notes": ["By symmetry, the optical modes are 12Ag, seen in Raman spectra alone; and 15Au, seen in infrared spectra alone.", "Only a few kinds of bond are examined in naming a mode's motion, so it may also stretch others.", "The lines are at their harmonic, transverse frequencies. Stability away from Γ wasn't calculated. Intensities are areas, averaged over directions and for a mole of the formula as it's written. A relative one has the largest as 100, and is null where symmetry forbids the line. Only the main shares of the kinetic energy are given.", "The values leave out spin–orbit coupling.", "The remaining notes are on the crystal's structure and ground state.", "The crystal's structure is within 0.1 Å of space group R-3.", "The magnetic orders were compared without spin–orbit coupling, which is strong on Ir, and can change which is lowest.", "r²SCAN can choose the wrong magnetic order, or give one to a crystal that really has none."], "caution": "Some of these results are doubtful; see the notes after them.", "values": {"infrared_active_lines": 15, "strongest_line_cm-1": 419, "its_intensity_km_per_mol": 4568, "total_intensity_km_per_mol": 18964, "highest_polar_longitudinal_frequency_cm-1": 587, "lines": [{"frequency_cm-1": 61, "symmetry": "Ag", "relative_intensity": null, "raman_active": true, "kinetic_energy": "O 85%, Ba 15%", "motion": "turns IrO₆ groups"}, {"frequency_cm-1": 68, "symmetry": "Ag", "relative_intensity": null, "raman_active": true, "kinetic_energy": "O 81%, Ba 19%", "motion": "turns IrO₆ groups"}, {"frequency_cm-1": 92, "symmetry": "Au", "relative_intensity": 9, "raman_active": false, "kinetic_energy": "Ba 61%, Ir 21%"}, {"frequency_cm-1": 94, "symmetry": "Ag", "relative_intensity": null, "raman_active": true, "kinetic_energy": "Ba 99%"}, {"frequency_cm-1": 106, "symmetry": "Au", "relative_intensity": 1, "raman_active": false, "kinetic_energy": "Ba 60%, Bi 23%"}, {"frequency_cm-1": 106, "symmetry": "Au", "relative_intensity": 1, "raman_active": false, "kinetic_energy": "Ba 60%, Bi 24%"}, {"frequency_cm-1": 113, "symmetry": "Ag", "relative_intensity": null, "raman_active": true, "kinetic_energy": "Ba 82%, O 18%"}, {"frequency_cm-1": 114, "symmetry": "Ag", "relative_intensity": null, "raman_active": true, "kinetic_energy": "Ba 83%, O 17%"}, {"frequency_cm-1": 127, "symmetry": "Au", "relative_intensity": 17, "raman_active": false, "kinetic_energy": "Bi 66%, O 20%"}, {"frequency_cm-1": 134, "symmetry": "Au", "relative_intensity": 25, "raman_active": false, "kinetic_energy": "Bi 48%, O 24%, Ir 24%"}, {"frequency_cm-1": 135, "symmetry": "Au", "relative_intensity": 25, "raman_active": false, "kinetic_energy": "Bi 47%, Ir 25%, O 24%"}, {"frequency_cm-1": 175, "symmetry": "Ag", "relative_intensity": null, "raman_active": true, "kinetic_energy": "O 100%", "motion": "turns IrO₆ groups"}, {"frequency_cm-1": 225, "symmetry": "Au", "relative_intensity": 5, "raman_active": false, "kinetic_energy": "O 98%", "motion": "bends IrO₆ groups"}, {"frequency_cm-1": 232, "symmetry": "Au", "relative_intensity": 3, "raman_active": false, "kinetic_energy": "O 98%", "motion": "bends IrO₆ groups"}, {"frequency_cm-1": 262, "symmetry": "Au", "relative_intensity": 6, "raman_active": false, "kinetic_energy": "O 99%", "motion": "bends IrO₆ groups"}, {"frequency_cm-1": 272, "symmetry": "Au", "relative_intensity": 5, "raman_active": false, "kinetic_energy": "O 67%, Ir 31%", "motion": "bends IrO₆ groups"}, {"frequency_cm-1": 276, "symmetry": "Ag", "relative_intensity": null, "raman_active": true, "kinetic_energy": "O 100%", "motion": "bends IrO₆ groups"}, {"frequency_cm-1": 301, "symmetry": "Au", "relative_intensity": 18, "raman_active": false, "kinetic_energy": "O 71%, Ir 27%", "motion": "bends IrO₆ groups"}, {"frequency_cm-1": 305, "symmetry": "Au", "relative_intensity": 19, "raman_active": false, "kinetic_energy": "O 72%, Ir 27%", "motion": "bends IrO₆ groups"}, {"frequency_cm-1": 309, "symmetry": "Ag", "relative_intensity": null, "raman_active": true, "kinetic_energy": "O 100%", "motion": "bends IrO₆ groups"}, {"frequency_cm-1": 317, "symmetry": "Ag", "relative_intensity": null, "raman_active": true, "kinetic_energy": "O 100%", "motion": "bends IrO₆ groups"}, {"frequency_cm-1": 419, "symmetry": "Au", "relative_intensity": 100, "raman_active": false, "kinetic_energy": "O 87%", "motion": "stretches Ir–O antisymmetrically"}, {"frequency_cm-1": 422, "symmetry": "Ag", "relative_intensity": null, "raman_active": true, "kinetic_energy": "O 100%", "motion": "stretches Ir–O antisymmetrically"}, {"frequency_cm-1": 435, "symmetry": "Ag", "relative_intensity": null, "raman_active": true, "kinetic_energy": "O 100%", "motion": "stretches Ir–O antisymmetrically"}, {"frequency_cm-1": 437, "symmetry": "Au", "relative_intensity": 89, "raman_active": false, "kinetic_energy": "O 90%", "motion": "stretches Ir–O antisymmetrically"}, {"frequency_cm-1": 442, "symmetry": "Au", "relative_intensity": 92, "raman_active": false, "kinetic_energy": "O 90%", "motion": "stretches Ir–O antisymmetrically"}, {"frequency_cm-1": 677, "symmetry": "Ag", "relative_intensity": null, "raman_active": true, "kinetic_energy": "O 100%", "motion": "stretches Ir–O symmetrically"}]}, "structure": {"cell": {"a": 5.953, "b": 5.959, "c": 5.962, "alpha": 60.95, "beta": 60.95, "gamma": 60.96}, "sites": [["Ba", "2i", 0.2514, 0.2514, 0.2515], ["Bi", "1a", 0, 0, 0], ["Ir", "1h", 0.5, 0.5, 0.5], ["O", "2i", 0.2287, 0.3105, 0.7301], ["O", "2i", 0.265, 0.7761, 0.687], ["O", "2i", 0.3132, 0.7272, 0.2241]], "relaxed_in": "r²SCAN", "starting_structure": "a calculated one from the Materials Project"}, "ground_state": {"method": "r²SCAN", "program": "dft", "energy_above_hull_meV_per_atom": 20, "magnetic_order": "antiferromagnetic"}, "notes_on_the_results": {"notes": ["In r²SCAN the gap is under 0.3 eV, so the crystal was relaxed again in PBEsol+U, with a U of 2.5 eV on Ir. These results are for that crystal, and the structure that is given is the one from which it began. The new cell is 1.7% smaller, and its gap on the k-mesh is 0.32 eV.", "The second strongest line, at 442 cm⁻¹, is 92% as strong as the strongest, so a small error could make them change places.", "The Born charges, as means over directions and each element's atoms, are 2.82 for Ba, 6.74 for Bi, 7.05 for Ir and −3.24 for O. A line's dipole needn't follow from the mean Born charges, since their principal values run from −6.51 to −1.30 for O.", "The remaining notes are on the crystal's structure and ground state.", "Without a U, the gap in r²SCAN of a compound with moments on an open d shell can be several times too narrow."]}, "run_times": {"this_property": ["PBEsol+U single point, 12 runs (20 atoms, spin-polarised): from 16 s (24 k-points, light settings) to 36 s (32 k-points) on 4 vCPUs (Intel Xeon), summing to 4.9 min.", "PBEsol+U single point, 2 runs (20 atoms, spin-polarised): 13 s (126 k-points) and 18 s (192 k-points) on 16 vCPUs (AMD EPYC).", "PBEsol+U search for the lowest filling of the orbitals, 2 runs (20 atoms, 12 k-points, spin-polarised, light settings): 11 to 72 s each on 4 vCPUs (Intel Xeon).", "PBEsol+U relaxation (20 atoms, 75 k-points, spin-polarised, 6 steps): 27 s on 16 vCPUs (AMD EPYC).", "PBEsol+U single point with band energies, 3 runs (20 atoms, 126 k-points, spin-polarised): from 15 s (bands at 30 k-points) to 44 s (bands at 260 k-points) on 16 vCPUs (AMD EPYC), summing to 75 s.", "PBEsol+U DFPT Γ-point phonons, permittivity and Born charges with their ground state (20 atoms, 126 k-points, spin-polarised): 69 min on 32 vCPUs (AMD EPYC).", "Together these used 38 vCPU-hours."]}}